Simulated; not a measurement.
{"formula": "C2H18MnN2O12S2", "space_group": "P-1", "property": "magnetocrystalline anisotropy and orbital moments", "method": {"name": "r²SCAN with spin–orbit coupling, in the projected form, by second variation", "program": "dft", "known_error": "On insulators with first-row d³ or high-spin d⁵ ions in our tests, it missed the measured anisotropy by up to 0.35 meV per magnetic atom. On eight of those in the DFT code, second variation missed by up to 0.13 meV, which was half of that crystal's measured value, and gave the wrong sign for one with a tiny anisotropy. r²SCAN has no unique form for spins that can tilt. On 60 random magnets with small cells, in the DFT code but with older PAW data and coarser k-meshes, the spin–orbit part in its multicollinear form, which we trust less, differed from the projected form's by a median of 21%, and had the other sign for 6. In the projected form, second variation came within 10% of self-consistent runs for 56 of the 58 of those that had both."}, "notes": ["These values belong to the calculated collinear order, which may well not be the real one, and another order would have others.", "The anisotropy is for 0 K, and includes the dipolar energy.", "The remaining notes are on the crystal's structure and ground state.", "In our tests on oxides of divalent Mn or Ni, the gap in r²SCAN with a U was mostly too narrow, by up to 1.8 eV.", "r²SCAN+U+rVV10 can choose the wrong magnetic order, or give one to a crystal that really has none."], "caution": "Some of these results are doubtful; see the notes after them.", "values": {"anisotropy_constant_MJ_per_m3": 0.0088, "anisotropy_energy_meV_per_magnetic_atom": 0.017, "easy_axis": "[−0.17 0.11 1]", "hard_axis": "[−0.43 1 −0.25]", "direction_is_clear_of_the_known_error": false, "spin_magnetisation_T": 0.19}, "structure": {"cell": {"a": 6.812, "b": 7.032, "c": 7.256, "alpha": 75.01, "beta": 70.68, "gamma": 78.77}, "sites": [["N", "2i", 0.3185, 0.4953, 0.7588], ["H", "2i", 0.0421, 0.7441, 0.3564], ["H", "2i", 0.1667, 0.6167, 0.1968], ["H", "2i", 0.1969, 0.594, 0.7205], ["H", "2i", 0.254, 0.9602, 0.616], ["H", "2i", 0.257, 0.38, 0.8739], ["H", "2i", 0.3642, 0.3352, 0.5391], ["H", "2i", 0.4111, 0.9452, 0.734], ["H", "2i", 0.4037, 0.5663, 0.8083], ["H", "2i", 0.4185, 0.6894, 0.3705], ["Mn", "1a", 0, 0, 0], ["C", "2i", 0.4568, 0.4153, 0.5839], ["S", "2i", 0.2075, 0.2195, 0.2513], ["O", "2i", 0.0006, 0.7376, 0.607], ["O", "2i", 0.0687, 0.7373, 0.2166], ["O", "2i", 0.1779, 0.1823, 0.0689], ["O", "2i", 0.2659, 0.9261, 0.7519], ["O", "2i", 0.3261, 0.3931, 0.1866], ["O", "2i", 0.3258, 0.0439, 0.3449]], "relaxed_in": "r²SCAN+U+rVV10 (U = 1.7 eV on Mn)", "starting_structure": "a measured one from the Crystallography Open Database"}, "ground_state": {"method": "r²SCAN+U+rVV10", "program": "dft", "energy_above_hull_meV_per_atom": 47, "magnetic_order": "ferromagnetic", "kind_of_order_is_decided_in_this_method": false}, "notes_on_the_results": {"notes": ["Spin–orbit coupling is added to the collinear state by second variation. In r²SCAN the spin moments within atomic spheres are Mn 4.28 μB. This calculation leaves out the U, so its moments and gap differ from the ground state's. Without spin–orbit coupling, and on a rough k-mesh, the gap is about 4.2 eV.", "The easiest direction comes out as [−0.17 0.11 1]. Spins along [1 0.30 −0.28] cost 0.0172 meV per magnetic atom more, and along [−0.43 1 −0.25], the hardest, 0.0186. The barrier between the first two is K = 0.0088 MJ/m³. K is less than semilocal functionals usually miss by in an insulator, so which direction is easier isn't settled.", "In meV per magnetic atom, the energy along [1 0.30 −0.28] less that along [−0.17 0.11 1] is made of +0.0177 from spin–orbit coupling in second variation and −0.0005 from the dipolar fields between the atoms (without a sample's shape). Half the change in each element's spin–orbit energy is N +0.0000, H +0.0000, Mn +0.0121, C +0.0000, S +0.0011, O +0.0046. That splits what two elements cause together equally between them, and would add up to the first part if second order were exact.", "Orbital moments projected on orthogonalised (Löwdin) atomic orbitals are all under 0.002 μB.", "The anisotropy field 2|K|/M would be 0.119 T and the hardness 0.57, but no field, magnetic hardness or energy product is given as a value, since K's sign isn't settled.", "The dipolar part is summed over the spin density of the run without spin–orbit coupling. It leaves out each atom's field on itself, taking an atom to be all the points that lie nearest to it. With touching spheres as the atoms, it would be −0.0020 meV per magnetic atom, in place of −0.0005.", "In its projected form, r²SCAN sees the spin density only along the direction that is being tested, so a tilt of the spins away from that direction has no exchange field.", "The finest k-mesh has 288 points, with a smearing of 0.05 eV. The directions are compared by their free energies at that smearing. The PAW data and the cutoff, of 594 eV, are the defaults of the DFT code.", "The remaining notes are on the crystal's structure and ground state.", "The magnetic order is undecided, since the lowest states are too close to rank with confidence.", "The gap depends on the order: in r²SCAN+U+rVV10 and on the same k-points, another state, with opposed spins and no net moment, has a gap that is 0.09 eV wider."]}, "run_times": {"this_property": ["r²SCAN single point (37 atoms, 36 k-points, spin-polarised): 67 s on 4 vCPUs (Intel Xeon).", "NumPy and SciPy, dipolar sum over the spin density: 60 s on 4 vCPUs (Intel Xeon).", "r²SCAN single point with force-theorem magnetic anisotropy, continued from the converged state (37 atoms, 36 k-points, 288-point k-mesh for the non-self-consistent bands, spin-polarised): 7.5 min on 4 vCPUs (Intel Xeon).", "Together these used 38 vCPU-minutes."]}}